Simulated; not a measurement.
{"formula": "Cs2CeAcS4", "space_group": "P2/m", "property": "relaxed structure and formation energy", "method": {"name": "r²SCAN+rVV10", "program": "dft", "known_error": "On compounds with a large volume per atom in our tests, it missed measured formation enthalpies by 0.06 eV per atom and volumes by 1.7% on average."}, "notes": ["A learned potential took the relaxation's first steps, and DFT finished it. No distortion of lower symmetry was looked for, except any that an order of spins or orbitals brings, so the crystal may be unstable against one.", "The values with spin–orbit coupling rest on a further run, with no atom moved and the spins started along c. All the others leave it out.", "The hull is built from a list of measured and predicted phases of these elements, in the same method. Most of those were relaxed by a learned potential and then loosely by DFT, which in a few left the potential's cell as it was.", "A label such as Cs1 counts that element's sites, in the structure's order.", "The formation energy is relative to bcc Cs, fcc Ce, fcc Ac and orthorhombic S₈.", "Our list of phases has no other structure of this formula, so none was compared.", "r²SCAN leaves the 4f electron of trivalent Ce at the Fermi level, which can make an insulator a metal. A partly filled 4f shell has several states in r²SCAN, and a calculation can end in one that is up to 0.1 eV per atom above the lowest.", "Actinium has no stable isotope, so this crystal is radioactive.", "r²SCAN+rVV10 can choose the wrong magnetic order, or give one to a crystal that really has none.", "The moment on Ce is the spin alone, without the orbital moment, which opposes the spin and is usually larger."], "caution": "Some of these results are doubtful; see the notes after them.", "values": {"formation_energy_eV_per_atom": -2.154, "energy_above_hull_meV_per_atom": 8, "cohesive_energy_eV_per_atom": 4.91, "band_gap_eV": 0.85, "gap_is_direct": true, "least_direct_gap_eV": 0.85, "density_g_per_cm3": 4.78, "volume_Å3_per_atom": 33.06, "magnetic_order": "ferromagnetic", "kind_of_order_is_decided_in_this_method": false, "net_moment_μB_per_formula_unit": 1.0, "formation_energy_with_spin_orbit_eV_per_atom": -2.152, "band_gap_with_spin_orbit_eV": 0.81, "dimensions_of_bonding": 3, "is_polar": false, "nearest_neighbours_Å": {"Ce–S": 2.9, "Ac–S": 2.99, "Cs–S": 3.5}, "neighbours": {"Cs1": "6 S at 3.50 Å [CsS₆ octahedron, angles 75 to 105°]", "Cs2": "6 S (4 at 3.57 and 2 at 3.58 Å) [CsS₆ octahedron, angles 75 to 105°]", "Ce": "6 S (2 at 2.90 and 4 at 2.91 Å) [CeS₆ octahedron, angles 83 to 97°]", "Ac": "6 S (4 at 2.99 and 2 at 3.00 Å) [AcS₆ octahedron, angles 83 to 97°]", "S1": "2 Ce at 2.91 Å, 1 Ac at 3.00 Å and 3 Cs (1 at 3.50 and 2 at 3.57 Å)", "S2": "1 Ce at 2.90 Å, 2 Ac at 2.99 Å and 3 Cs (2 at 3.50 and 1 at 3.58 Å)"}, "lowest_mixture_of_other_formulas": [{"formula": "CsAcS2", "space_group": "P6_3/mmc", "share_of_atoms": 0.5, "formation_energy_eV_per_atom": -2.192, "structure_is_by_analogy": true}, {"formula": "CsCeS2", "space_group": "P6_3/mmc", "share_of_atoms": 0.5, "formation_energy_eV_per_atom": -2.132, "structure_is_by_analogy": true}], "energy_above_that_mixture_meV_per_atom": 8}, "structure": {"cell": {"a": 7.548, "b": 4.357, "c": 8.426, "beta": 107.37}, "sites": [["Cs", "1a", 0, 0, 0], ["Cs", "1e", 0.5, 0.5, 0], ["Ce", "1f", 0, 0.5, 0.5], ["Ac", "1g", 0.5, 0, 0.5], ["S", "2m", 0.2208, 0, 0.6889], ["S", "2n", 0.2594, 0.5, 0.3069]], "relaxed_in": "r²SCAN+rVV10", "before_relaxation": {"source": "a calculated one from the Alexandria database", "space_group": "P2/m", "cell": {"a": 7.605, "b": 4.391, "c": 8.478, "beta": 107.37}, "sites": [["Cs", "1a", 0, 0, 0], ["Cs", "1e", 0.5, 0.5, 0], ["Ce", "1f", 0, 0.5, 0.5], ["Ac", "1g", 0.5, 0, 0.5], ["S", "2m", 0.2193, 0, 0.6859], ["S", "2n", 0.2602, 0.5, 0.3095]]}}, "notes_on_the_results": {"notes": ["Another state ties with parallel spins, which are shown by convention.", "The lowest orders that were compared lie within 1 meV per magnetic atom of each other, so in this method the crystal would order only below about 10 K, if at all, unless other pairs of spins couple more strongly.", "Through its 6 S, Ce shares edges with 2 Ce and 4 Ac. Through its 6 S, Ac shares edges with 4 Ce and 2 Ac. That count leaves out Cs.", "The magnetic order is undecided, since the lowest states are too close to rank with confidence.", "The gap depends on the order: in r²SCAN+rVV10 and on the same k-points, another state, with opposed spins and no net moment, has a gap that is 0.06 eV wider.", "The band gap is direct, at the zone-boundary point k = (0.5, 0.5, −0.5). Both edges of the gap belong to the majority spin. The conduction bands are as low at Γ, to within 0.01 eV. Here k is in the reciprocal axes of the conventional cell.", "Beside the open 4f shell of trivalent Ce, the gap in r²SCAN+rVV10 usually opens at the 4f levels, and one of this size was typically a third of HSE06's in our tests."]}, "run_times": {"relaxation_and_ground_state": ["The learned potential PET-MAD, first guess at the structure, which DFT may not use (8 atoms): 17 s on 4 vCPUs (AMD EPYC).", "r²SCAN+rVV10 single point, 8 runs (8 atoms): from 32 s (50 k-points, light settings) to 1.9 min (36 k-points, spin-polarised) on 4 vCPUs (Intel Xeon), summing to 7.5 min.", "r²SCAN+rVV10 single point, 11 runs (spin-polarised): from 16 s (16 atoms, 25 k-points, light settings) to 1.9 min (16 atoms, 80 k-points) on 16 vCPUs (Intel Xeon), summing to 8.6 min.", "r²SCAN+rVV10 relaxation (8 atoms, 72 k-points, spin-polarised, 6 steps): 74 s on 16 vCPUs (Intel Xeon).", "r²SCAN+rVV10 single point with band energies, 3 runs (8 atoms, 160 k-points, spin-polarised): from 53 s (bands at 38 k-points) to 1.7 min (bands at 158 k-points) on 16 vCPUs (Intel Xeon), summing to 3.7 min.", "r²SCAN+rVV10 single point with band energies (8 atoms, 50 k-points, bands at 15 k-points, spin-polarised): 2.0 min on 4 vCPUs (Intel Xeon).", "r²SCAN+rVV10+SOC single point with band energies (8 atoms, 50 k-points, bands at 15 k-points): 2.9 min on 16 vCPUs (Intel Xeon).", "Together these used 5.0 vCPU-hours."]}}